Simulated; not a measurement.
{"formula": "Ir2Ge3", "space_group": "R-3c", "property": "optical response and colour of a metal", "method": {"name": "r²SCAN", "program": "dft", "known_error": "In our tests on 21 metals, its reflectance near 633 nm missed the measured one by 4 percentage points in the median, but by 19 to 28 in copper, TiN and AuAl₂, and in an earlier test by 38 in VN."}, "notes": ["The spectrum is that of independent particles, without local fields or spin–orbit coupling. The free electrons' damping isn't calculated, but taken as 0.1 eV. The transitions between bands are smeared by 0.1 eV, and their lifetimes, which would smooth peaks and dips, are left out.", "A reflectance is a flat surface's at normal incidence, and the colour is that of its mirror reflection in daylight. They and ε are means over polarisations. The film is free-standing and has that mean ε, and the sunlight is AM1.5G. The sphere is far smaller than the wavelength, and a value for a range is a mean over photon energy.", "The lowest plasmon is taken as the first energy at which ε₁ rises through zero with an ε₂ under 2, or under 5 if that zero is sharp. The strongest peak of energy loss can lie far higher. Over 8 eV ε₁ often grazes zero, so the plasmon can be many eV wide, and another zero could have counted. Its energy hasn't been tested against measurement."], "values": {"unscreened_plasma_energy_of_free_electrons_eV": 3.43, "least_unscreened_plasma_energy_over_polarisations_eV": 2.73, "polarisation_of_plasmon_and_onset": "across c", "lowest_plasmon_eV": 18.81, "interband_onset_eV": null, "reflectance_percent": {"450 nm": 47, "550 nm": 46, "633 nm": 47, "650 nm": 46}, "permittivity_at_633_nm": {"ε1": 10, "ε2": 17}, "interband_ε2": {"0.5 eV": 41, "0.75 eV": 22, "1 eV": 15, "1.25 eV": 12, "1.5 eV": 13, "2 eV": 17, "3 eV": 15, "5 eV": 13}, "colour_CIELAB": {"L*": 74, "a*": 0, "b*": 0, "C*": 0}, "sunlight_absorbed_by_an_opaque_piece_percent": 52, "daylight_through_a_10_nm_film_percent": 25, "width_of_hyperbolic_range_eV": 0.0, "absorption_of_a_small_sphere_in_water_um2_per_um3": {"400 to 700 nm": 11, "700 to 1350 nm": 6.2}, "mean_interband_ε2_from_800_to_2500_nm": 18}, "structure": {"cell": {"a": 6.153, "c": 16.484}, "sites": [["Ir", "12c", 0, 0, 0.1656], ["Ge", "18e", 0.3486, 0, 0.25]], "relaxed_in": "r²SCAN", "starting_structure": "a calculated one from the Alexandria database"}, "ground_state": {"method": "r²SCAN", "program": "dft", "energy_above_hull_meV_per_atom": 79, "magnetic_order": "none"}, "notes_on_the_results": {"notes": ["The DFT code found the electrons' ground state again for the spectrum, with its own PAW datasets, at the structure that an earlier build had relaxed. The spectrum's ε₁ includes, at each photon energy, the part from the empty bands above those that are summed, and from the atoms' cores where their datasets allow that.", "The free electrons' plasma energy is 3.43 eV (3.7 across c and 2.7 along c). The plasmon is given for light polarised across c, where the crystal conducts best. That polarisation's ε₁ first rises through zero at 1.14 eV, but with an ε₂ of 15 that is too damped to count as a plasmon. The lowest zero that is sharp, or has little loss, is the plasmon at 18.81 eV.", "Up to 8 eV, the mean ε₂ of the transitions between bands has local peaks of 19 at 2.5 eV and 13 at 4.4 eV. For light polarised across c, the ε₂ of the transitions between bands is already over 1 at 0.3 eV, the lowest energy that is looked at, so no onset is given. A clear window, in which it stays under 1 just above the plasmon, is looked for only where the plasmon lies under 5 eV.", "At 633 nm, by axis, ε is 7.6 + 22i across c and 16 + 8.6i along c. Depending on the polarisation, it reflects 51% across c and 40% along c, a contrast of 11 points.", "Between 0.5 and 5 eV, a small sphere of it in water absorbs with its most prominent peak at 1.12 eV, where its cross-section for each volume is 7.7 μm² per μm³ and ε is 3.7 + 8.5i for the polarisation that absorbs most. By 5 eV that cross-section has risen further, to 38. The sphere's plasmon needs ε₁ near −3.5 and a small ε₂.", "From 4.75 eV to 5.64 eV, ε₁ is negative for one polarisation and positive for another, and that is the widest of several such stretches. But to count as hyperbolic it has to be larger in size than ε₂ in both, and no such range is 0.05 eV wide. Within that stretch it comes nearest at 5.33 eV, where ε is −1.7 + 12i across c and 2.1 + 15i along c."]}, "run_times": {"this_property": ["r²SCAN single point with independent-particle optics (10 atoms, 7×7×7 k-mesh, 75 empty bands, k·p interpolation between the k-points): 21 s on 16 vCPUs (Intel Xeon)."]}}